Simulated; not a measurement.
{"formula": "LaCu4Ga", "space_group": "Cmmm", "property": "electric field gradients and quadrupole couplings", "method": {"name": "r²SCAN", "program": "dft", "known_error": "In our tests on 74 crystals, 83 quadrupole couplings of various elements lay typically 10% from the measured ones, and within 25% four times in five, though small ones can be far off."}, "notes": ["The gradients are for atoms at rest. Vzz is the tensor's principal value of largest size. A coupling is the size of eQVzz/h, for the isotope's tabulated quadrupole moment Q (Stone, IAEA, INDC(NDS)-0833, 2021). A site's number counts its element's sites in the structure's order."], "caution": "Some of these results are doubtful; see the notes after them.", "structure": {"cell": {"a": 5.219, "b": 8.916, "c": 4.154}, "sites": [["La", "2a", 0, 0, 0], ["Cu", "4f", 0.25, 0.25, 0.5], ["Cu", "4i", 0, 0.3309, 0], ["Ga", "2c", 0.5, 0, 0.5]], "relaxed_in": "r²SCAN", "starting_structure": "a calculated one, made by putting other elements into a structure from the Materials Project or the Crystallography Open Database and relaxing it with the learned potential PET-OMat"}, "values": {"sites": {"La": {"Vzz_1e21_V_per_m2": 5.37, "asymmetry": 0.06, "isotope": "139La", "quadrupole_coupling_size_MHz": 26.8, "highest_NQR_line_MHz": 5.73}, "Cu1": {"Vzz_1e21_V_per_m2": 3.67, "asymmetry": 0.49, "Vzz_axis": "at 89° to its shortest bond (to Cu)", "isotope": "63Cu", "quadrupole_coupling_size_MHz": 19.5, "highest_NQR_line_MHz": 10.2}, "Cu2": {"Vzz_1e21_V_per_m2": -3.3, "asymmetry": 0.63, "Vzz_axis": "along c", "isotope": "63Cu", "quadrupole_coupling_size_MHz": 17.6, "highest_NQR_line_MHz": 9.35}, "Ga": {"Vzz_1e21_V_per_m2": 1.83, "asymmetry": 0.69, "isotope": "69Ga", "quadrupole_coupling_size_MHz": 7.58, "highest_NQR_line_MHz": 4.08}}}, "ground_state": {"method": "r²SCAN", "program": "dft", "energy_above_hull_meV_per_atom": 8, "magnetic_order": "none"}, "notes_on_the_results": {"notes": ["By Löwdin's projections, Cu1's d orbitals hold 9.74 electrons, and dxy + dx²−y² − (dxz + dyz)/2 − dz² is 0.00, with z along the axis of Vzz; Cu2's d orbitals hold 9.72 electrons, and dxy + dx²−y² − (dxz + dyz)/2 − dz² is +0.01, with z along the axis of Vzz. These counts move charge from anions to cations, so they compare only between sites with like neighbours, and to about 0.03 electron. A positive imbalance makes Vzz more positive, but uneven p orbitals, which aren't counted, often outweigh it.", "At La and Ga, a coarser mesh of k-points may change the gradient by up to a quarter, or by 0.04 × 10²¹ V/m² where it is small."]}, "run_times": {"this_property": ["r²SCAN single point with electric field gradients (6 atoms, 4,000 k-points): 30 s on 16 vCPUs (AMD EPYC).", "r²SCAN single point with electric field gradients (6 atoms, 1,920 k-points): 54 s on 4 vCPUs (AMD EPYC).", "r²SCAN single point (6 atoms, 864 k-points): 31 s on 4 vCPUs (AMD EPYC).", "Together these used 14 vCPU-minutes."]}}